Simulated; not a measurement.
{"formula": "LuVO4", "space_group": "I4_1/a", "property": "point defect", "of": {"defect": "V on Lu's site"}, "method": {"name": "HSE06 supercell at one k-point, with the atoms held where r²SCAN left them after a search in PBEsol, and corrected for its size", "program": "VASP 6.6.1, with our DFT code for the band gap and the permittivities, and pydefect 0.10.1 for the correction", "known_error": "This sort of defect wasn't checked systematically, but donors' levels deeper than 0.1 eV were 0.3 eV from measured ones on average, and anion vacancies' 0.5 eV."}, "notes": ["Charges from +3 to −4 were calculated, in a supercell of 60 atoms whose images lie 9.6 Å apart. There, at one mean-value k-point, away from Γ, VASP relaxed 44 defect structures with PBEsol, and then, with r²SCAN, the best at each charge that the defect held. A relaxation stops, often at its first step in the second functional, once it is predicted to gain under 4 meV more in the first or 8 meV in the second, and that gain is counted. One that runs out of steps may have up to 50 meV left. The size correction (after Kumagai and Oba) uses a static permittivity of 12.2 to 17.7 by axis.", "Only the nearest neighbours are listed, so longer bonds may be left out.", "In such a compound of V, HSE06's gap may be too wide as well as too narrow, and the levels' depths err with it.", "The remaining notes are on the crystal's structure and ground state.", "A real form can lie above another if it is made at high pressure or temperature. DFT can also misrank two forms, as r²SCAN puts rutile above anatase, and hcp Co above bcc.", "In our tests on thirteen oxides of pentavalent V, the gap in r²SCAN was from 13% narrower than the measured one to 30% wider, and more often wider."], "caution": "Some of these results are doubtful; see the notes after them.", "values": {"host_band_gap_eV": 4.17, "stable_charges": null, "transition_levels": [{"charges": "+2/+1", "above_valence_band_eV": null, "below_conduction_band_eV": null}, {"charges": "+1/0", "above_valence_band_eV": null, "below_conduction_band_eV": null}, {"charges": "0/-1", "above_valence_band_eV": null, "below_conduction_band_eV": null}]}, "structure": {"origin_choice": 2, "cell": {"a": 4.97, "c": 10.991}, "sites": [["Lu", "4a", 0, 0.25, 0.125], ["V", "4b", 0, 0.25, 0.625], ["O", "16f", 0.1502, 0.006, 0.2938]], "relaxed_in": "r²SCAN", "starting_structure": "a calculated one from the Materials Project"}, "ground_state": {"method": "r²SCAN", "program": "our DFT code", "energy_above_hull_meV_per_atom": 21, "magnetic_order": "none"}, "notes_on_the_results": {"notes": ["VASP then ran HSE06 on seven of the defect's structures and on the perfect cell, with the atoms held. Those are the states that were stable in r²SCAN or might become so, with any other spin that lay lowest in PBEsol but that neither of the two could hold, and the hybrid hasn't tested any other charge. The valence-band top is the perfect cell's highest level, moved by r²SCAN's step from its k-point to the true top, and the gap of 4.2 eV is HSE06's by our DFT code.", "A charge of −4 isn't counted, since its last carriers are probably the band's own, which only so small a cell holds near the defect.", "As the Fermi level rises through the gap, the defect's charge seems to go from +2 to +1, then 0, then −1, then −4. (+2/+1) isn't settled, and came out 0.85 eV above the valence-band top and 3.32 eV below the conduction-band bottom. (+1/0) isn't settled, and came out 1.58 eV above the valence-band top and 2.60 eV below the conduction-band bottom. (0/−1) isn't settled, and came out 3.50 eV above the valence-band top and 0.67 eV below the conduction-band bottom. (−1/−4) isn't settled: at a charge of −3, a further hole may well be held like the one before it, but this method can't show by how much. Whatever that state's energy, the charges −2 and −4 cross 3.48 eV above the valence-band top and 0.69 eV below the conduction-band bottom. The charge of −1 may not be stable at all, since the state at a charge of −3 may lie lower.", "Counting from the valence-band top, the study from r²SCAN's energies, in the same gap, has (+2/+1) at 1.46 eV; (+1/0) at 2.03 eV; (0/−1) at 3.28 eV.", "At a charge of +2, it has 8 O at 1.92 to 2.28 Å, where Lu had 8 O at 2.30 to 2.34 Å. At a charge of +1, with one unpaired electron and 85% of the atoms' spin on one V, it has 8 O at 2.07 to 2.22 Å, where Lu had 8 O at 2.30 to 2.34 Å. At a charge of 0, with two unpaired electrons and 92% of the atoms' spin on one V, it has 8 O at 2.04 to 2.52 Å, where Lu had 8 O at 2.30 to 2.34 Å. At a charge of −1, with three unpaired electrons and 77% of the atoms' spin on one V, it has 6 O at 2.00 to 2.38 Å, where Lu had 8 O at 2.30 to 2.34 Å (of which 2 O are now 2.77 Å away), and lies 0.4 Å off the site. At a charge of −4, with two unpaired electrons and 43% of the atoms' spin on one V, it has 6 O at 2.02 to 2.34 Å, where Lu had 8 O at 2.30 to 2.34 Å (of which 2 O are now 2.79 Å away), and lies 0.4 Å off the site.", "At a charge of −2, HSE06 leaves a force of 2.6 eV/Å, net of any in the perfect cell, on an atom of a localised state that misses being stable by 0.33 eV, so that state might gain up to some tenths of an eV by relaxing.", "Where V has a partly filled d or f shell, its levels are less sure, since its structures and spins come from semilocal functionals, and a hybrid too can misplace such a shell. At a charge of −4 the host's own atoms have taken moments in the hybrid, which the runs without spin lack. That can make it far too stable, so these levels and energies can't be trusted.", "These further numbers aren't settled. By HSE06's own states, at +3, +2, +1, 0, −1, −2 and −4, (−1/−4) lies 0.53 eV below the conduction-band bottom.", "The remaining notes are on the crystal's structure and ground state.", "The crystal's relaxation began in space group C2/c with 12 atoms in the primitive cell, and ended within 0.03 Å of the higher symmetry of space group I4_1/a.", "The crystal lies 21 meV per atom above another structure of this formula, a measured one (COD 9013518) in space group I4_1/amd."]}, "run_times": {"this_property": ["Our DFT code, r²SCAN single point (12 atoms, 75 k-points): 6 s on 4 vCPUs (AMD EPYC).", "Our DFT code, HSE06 single point with band energies (12 atoms, 75 k-points, bands at 2 k-points): 39 s on 16 vCPUs (AMD EPYC).", "Our DFT code, r²SCAN single point with band energies (12 atoms, 128 k-points, bands at 4 k-points): 9 s on 4 vCPUs (AMD EPYC).", "Our DFT code, r²SCAN DFPT Γ-point phonons, permittivity and Born charges with their ground state (12 atoms, 128 k-points, further k-points of its own for the field's response): 24 s on 16 vCPUs (AMD EPYC).", "pydefect, finite-size charge corrections, 50 runs: 2 to 4 s each on 4 vCPUs, summing to 2.2 min.", "Its runs, timed or not, include those on the perfect crystal, and the semilocal search for the defect's structures."]}}